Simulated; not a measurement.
{"formula": "La2IrCu", "space_group": "P4/mmm", "property": "Mössbauer parameters", "of": {"nucleus": "193Ir"}, "method": {"name": "r²SCAN", "program": "dft", "known_error": "These runs use's own PAW data, which differ from the ground state's."}, "notes": ["Spin–orbit coupling is left out, which can move the gradients at and beside Ir. In our tests it moved some heavy elements' by next to nothing, and Bi's in Bi₂Se₃ by over half."], "caution": "The crystal's structure or ground state is in some doubt; see the notes after the results.", "values": {"sites": {"Ir": {"isomer_shift_mm_per_s": 2.25, "quadrupole_splitting_mm_per_s": -0.34, "Vzz_1e21_V_per_m2": -2.2, "asymmetry": 0, "Vzz_axis": "along c"}}}, "structure": {"cell": {"a": 3.622, "c": 7.259}, "sites": [["La", "2g", 0, 0, 0.2371], ["Ir", "1c", 0.5, 0.5, 0], ["Cu", "1d", 0.5, 0.5, 0.5]], "relaxed_in": "r²SCAN", "starting_structure": "a guess, made by putting other elements into a known structure and scaling its cell"}, "ground_state": {"method": "r²SCAN", "program": "dft", "energy_above_hull_meV_per_atom": 133, "magnetic_order": "none"}, "notes_on_the_results": {"notes": ["The parameters are for atoms at rest. Velocities are for the γ ray of 73 keV. The splitting has the sign of eQVzz, for the ground level's tabulated quadrupole moment Q of +751 mb (Stone, IAEA, INDC(NDS)-0833, 2021).", "By Löwdin's projections in the DFT code, Ir's d orbitals hold 8.13 electrons, and dxy + dx²−y² − (dxz + dyz)/2 − dz² is +0.03, with z along the axis of Vzz. These counts move charge from anions to cations, so they compare only between sites with like neighbours, and to about 0.03 electron. A positive imbalance makes Vzz more positive, but uneven p orbitals, which aren't counted, often outweigh it.", "The isomer shift is against Ir metal, from the density at the nucleus by a straight line that is fitted to the measured shifts of 7 sites. So few sites make the known error itself unsure, and five of them are complex ions, which we calculated in salts of our own choice.", "The remaining notes are on the crystal's structure and ground state.", "Another structure of this formula, one from OQMD in space group P2_1/m, lies 132 meV per atom below the crystal."]}, "run_times": {"this_property": ["r²SCAN single point with electric field gradients (4 atoms, 10,580 k-points): 85 s on 4 vCPUs (Intel Xeon).", "r²SCAN single point with electric field gradients on a coarser k-mesh as a check (4 atoms, 4,096 k-points): 42 s on 4 vCPUs (Intel Xeon).", "r²SCAN single point (4 atoms, 2,250 k-points): 33 s on 4 vCPUs (Intel Xeon).", "Together these used 11 vCPU-minutes."]}}